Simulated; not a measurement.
{"formula": "GaSCl", "space_group": "Pmn2_1", "property": "electric field gradients and quadrupole couplings", "method": {"name": "r²SCAN+rVV10", "program": "dft", "known_error": "In our tests on 74 crystals, 83 quadrupole couplings of various elements lay typically 10% from the measured ones, and within 25% four times in five, though small ones can be far off."}, "notes": ["The gradients are for atoms at rest. Vzz is the tensor's principal value of largest size. A coupling is the size of eQVzz/h, for the isotope's tabulated quadrupole moment Q (Stone, IAEA, INDC(NDS)-0833, 2021).", "The remaining notes are on the crystal's structure and ground state.", "The gap in r²SCAN+rVV10 is typically 20 to 30% too narrow, by our tests."], "values": {"sites": {"Ga": {"Vzz_1e21_V_per_m2": -3.71, "asymmetry": 0.22, "isotope": "69Ga", "quadrupole_coupling_size_MHz": 15.4, "highest_NQR_line_MHz": 7.74}, "S": {"Vzz_1e21_V_per_m2": -9.21, "asymmetry": 0.01, "isotope": "33S", "quadrupole_coupling_size_MHz": 15.4, "highest_NQR_line_MHz": 7.72}, "Cl": {"Vzz_1e21_V_per_m2": 20.1, "asymmetry": 0.02, "Vzz_axis": "towards a neighbouring Ga", "isotope": "35Cl", "quadrupole_coupling_size_MHz": 39.7, "highest_NQR_line_MHz": 19.8}}}, "structure": {"cell": {"a": 3.646, "b": 7.365, "c": 5.232}, "sites": [["Ga", "2a", 0, 0.1279, 0], ["S", "2a", 0, 0.8612, 0.2306], ["Cl", "2a", 0, 0.3653, 0.2337]], "relaxed_in": "r²SCAN+rVV10", "starting_structure": "a calculated one from the Alexandria database"}, "ground_state": {"method": "r²SCAN+rVV10", "program": "dft", "energy_above_hull_meV_per_atom": 0, "magnetic_order": "none"}, "notes_on_the_results": {"notes": ["Among the atoms of Cl, Vzz lies along 2 different directions.", "By Löwdin's projections, Cl's p orbital along the axis of Vzz holds 1.58 electrons, and the two across it 1.90 each on average. These counts move charge from anions to cations, so they compare only between sites with like neighbours, and to about 0.03 electron. In our tests such counts followed large changes of a gradient, but not always those of about 10%."]}, "run_times": {"this_property": ["r²SCAN+rVV10 single point with electric field gradients (6 atoms, 280 k-points): 14 s on 4 vCPUs (AMD EPYC).", "r²SCAN+rVV10 single point (6 atoms, 280 k-points): 34 s on 4 vCPUs (Intel Xeon).", "Together these used 3.2 vCPU-minutes."]}}